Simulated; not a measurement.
{"formula": "C6H15F4NS", "space_group": "P-1", "property": "refractive index and optical absorption", "method": {"name": "r²SCAN+rVV10 by independent particles, moved to HSE06's gap, without excitons, local fields, phonons or spin–orbit coupling", "program": "dft", "known_error": "In our tests on three crystals of molecules or rare-gas atoms the refractive index was 6 to 9% too high, partly because their relaxed cells are denser than the measured ones."}, "notes": ["Local fields, which are strong in a molecule or a molecular ion, would lower the index most along its bonds, and can halve the birefringence.", "The onsets rest on HSE06's gap, which is too narrow in such crystals, and leave out excitons, which lower a real edge and so take back much of that error, or reverse it. In our two tests, that gap lay 0.3 and 0.4 eV above the measured edge of absorption.", "Coordinates of k are in the reciprocal axes of the conventional cell.", "The remaining notes are on the crystal's structure and ground state.", "In a crystal of molecules, the gap in r²SCAN+rVV10 was typically 35 to 45% narrower than by G₀W₀ in our tests."], "caution": "Some of these results are doubtful; see the notes after them.", "structure": {"cell": {"a": 6.714, "b": 7.556, "c": 9.497, "alpha": 72.99, "beta": 80.6, "gamma": 72.95}, "sites": [["C", "2i", 0.0468, 0.4317, 0.2673], ["C", "2i", 0.1108, 0.1475, 0.7323], ["C", "2i", 0.1642, 0.4676, 0.6684], ["C", "2i", 0.1809, 0.935, 0.8077], ["C", "2i", 0.2734, 0.2358, 0.9043], ["C", "2i", 0.3899, 0.3638, 0.9336], ["H", "2i", 0.0485, 0.7949, 0.2235], ["H", "2i", 0.0423, 0.4319, 0.1529], ["H", "2i", 0.0891, 0.2826, 0.3316], ["H", "2i", 0.0758, 0.8659, 0.781], ["H", "2i", 0.1061, 0.1683, 0.614], ["H", "2i", 0.118, 0.2556, 0.9653], ["H", "2i", 0.1723, 0.4939, 0.272], ["H", "2i", 0.1558, 0.4705, 0.554], ["H", "2i", 0.1711, 0.907, 0.9278], ["H", "2i", 0.2807, 0.5426, 0.6669], ["H", "2i", 0.3058, 0.5153, 0.9041], ["H", "2i", 0.3395, 0.8685, 0.769], ["H", "2i", 0.3562, 0.0867, 0.9466], ["H", "2i", 0.4086, 0.3219, 0.0517], ["H", "2i", 0.4551, 0.6524, 0.1253], ["N", "2i", 0.2459, 0.2638, 0.7472], ["S", "2i", 0.4491, 0.8643, 0.3784], ["F", "2i", 0.2206, 0.9278, 0.47], ["F", "2i", 0.3303, 0.9713, 0.2156], ["F", "2i", 0.3931, 0.6758, 0.3747], ["F", "2i", 0.4479, 0.2665, 0.4572]], "relaxed_in": "r²SCAN+rVV10", "starting_structure": "a measured one from the Crystallography Open Database"}, "values": {"refractive_index_at_long_wavelengths": 1.61, "electronic_permittivity": 2.59, "refractive_index_at_589_nm": 1.63, "refractive_index_at_589_nm_by_polarisation": {"at 24° from b": 1.55, "at 35° from c": 1.61, "at 50° from a": 1.72}, "birefringence_at_long_wavelengths": 0.139, "birefringence_at_589_nm": 0.164, "abbe_number": 41, "onset_of_direct_absorption_at_1_per_μm_eV": 5.29, "onset_above_band_gap_eV": 0.04, "onset_of_direct_absorption_at_10_per_μm_eV": 5.29, "direct_absorption_at_589_nm_per_μm": 0, "efficiency_of_an_ideal_solar_cell_0.5_μm_thick_by_direct_absorption_percent": 0.0}, "ground_state": {"method": "r²SCAN+rVV10", "program": "dft", "energy_above_hull_meV_per_atom": 220, "magnetic_order": "none"}, "notes_on_the_results": {"notes": ["Every transition is moved up by 1.01 eV, which makes the least direct gap 5.29 eV, as in HSE06. The band gap in HSE06 is 5.25 eV, and without phonons nothing is absorbed between the two.", "The transition across r²SCAN+rVV10's least direct gap, at a point near k = (0.19, 0.51, 0.22), is allowed: its Kane energy 2|p|²/m is 1.11 eV, as a mean over polarisations.", "Some polarisation reaches 1 per μm at 5.29 eV, but from 5.88 to 6.74 eV none does, and only at 7.28 eV do they all. The first polarisation lies at 54° from a and the last at 7° from b, 73° apart. In between, the strongest absorption falls back to 0.00 per μm, at 5.88 eV.", "Up to 12 eV, the mean ε₂, smoothed by 0.1 eV, has peaks of 3.4 at 5.4 eV, 0.93 at 7.6 eV and 1.7 at 9.7 eV.", "A weaker band lies below the main absorption, and the onset at 1 per μm may be either's.", "The remaining notes are on the crystal's structure and ground state.", "Its volume ends 8% smaller than in the measured structure from which it began. The calculation leaves out thermal and zero-point expansion."]}, "run_times": {"this_property": ["HSE06 single point with band energies (54 atoms, 18 k-points, bands at 8 k-points): 25 s on 16 vCPUs (AMD EPYC).", "r²SCAN+rVV10 single point with independent-particle optics (54 atoms, 48 k-points, 12-point k-mesh for the optics, 195 bands, k·p interpolation between the k-points): 22 s on 16 vCPUs (AMD EPYC).", "r²SCAN+rVV10 single point with independent-particle optics (54 atoms, 48 k-points, 1 k-point for the optics, 77 empty bands): 25 s on 16 vCPUs (AMD EPYC).", "Together these used 19 vCPU-minutes."]}}